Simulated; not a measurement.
{"material": "amorphous SiO₂/largely crystalline HfO₂ with an oxide layer of 50% Nb and 50% Zr, at 10.9×10¹⁴ cations/cm²", "family": "thinner and thicker dipole layers between amorphous silica and largely crystalline hafnia", "design": {"dopant": "Zr", "codopant": "Nb", "share": 50, "cations": 12}, "added_cations_1e14_per_cm2": {"Nb": 5.44, "Zr": 5.44}, "method": "Learned potentials made this structure. NEP89 quenched the two films, and PET-MAD relaxed them, and then, with every mass set to 25 u, melted the middle of the stack at 5000 K, held it at 3200 K for 4.5 ps, cooled it to 1400 K in 9 ps and then to 100 K, and relaxed it. r²SCAN at 500 eV (PAW, Γ point, dipole correction) then relaxed it for up to 12 steps, towards 0.12 eV/Å. Atoms tagged 0 stayed where the potentials put them, and those tagged 2 moved as one body. The undoped stacks' and crystalline oxides' values were calculated beforehand in the DFT code, with the same PAW files. A threshold shift is the vacuum step of a blank, which is the same stack with a layer of HfO₂, less this stack's. The blank's layer has as many cations as this one. What HSE06 adds to the blank is taken from a blank with eight. No cell was tested for whether bonds still join the silica to the hafnia.", "check_against_measurements": "At this dose the method failed its check. With La, Al and Y, mean shifts from the blank were 0.37 V off, where predicting no shift gives 0.29, though the three came out in the measured order. From the stack with no layer, which wasn't the check's zero, they were 0.20 V off. The measured values were interpolated or scaled from other doses, and the other elements and quantities are unchecked at this one. No measured shift was compared for Nb. No measured shift was compared for Zr.", "limits": "There is no silicon channel, gate metal or fixed charge, and the layer was put at the interface by hand. The potentials have no explicit long-range electrostatics. PET-MAD's energies favour large dipoles more than r²SCAN's do, so it probably exaggerates differences between layers. The slab's free faces can set its gap. The melt's height is fixed by an assumed volume for each oxide, which the added thickness mostly repeats.", "note": "This is one small glass. Its step scatters from glass to glass by 0.6 to 1.2 V, depending on the layer, so only the mean of many is a prediction. A state's shares are as the DFT code divides it among the atoms, and another division would give other shares.", "zero_of_the_shifts": "The blank only adds HfO₂ to HfO₂, which should shift nothing, yet its vacuum step lies 0.41 ± 0.05 V from that of the stack with no layer, for an unknown cause. So the zero of these shifts is unsure by about that much, and those from the blank were mostly more negative than the measured ones. This layer's mean shift is negative from the blank and positive from the stack with no layer, so the calculation doesn't show which way it moves a threshold.", "threshold_shift_of_all_cells_V": {"mean": -0.252, "standard_error": 0.07, "cells": 127, "mean_from_the_stack_with_no_layer": 0.148}, "r2SCAN": {"vacuum_step_hafnia_less_silica_eV": -1.432, "slab_gap_eV": 3.25, "highest_filled_state_shares": {"O": 0.96, "Si": 0.0, "Hf": 0.03, "Zr": 0.0, "Nb": 0.0}, "lowest_empty_state_shares": {"O": 0.33, "Si": 0.0, "Hf": 0.03, "Zr": 0.02, "Nb": 0.62}, "threshold_shift_V": 0.023, "largest_force_left_eV_per_angstrom": 0.099, "dopants": {"Nb": {"effective_coordination_number": 4.33, "oxygen_bond_angstrom": 1.896, "share_of_its_oxygens_on_Si": 0.08, "share_of_its_oxygens_on_Hf": 0.6}, "Zr": {"effective_coordination_number": 4.69, "oxygen_bond_angstrom": 2.045, "share_of_its_oxygens_on_Si": 0.24, "share_of_its_oxygens_on_Hf": 0.44}}, "Si_O_Si_bridges": 43, "oxygens_on_one_Si": 10, "O_O_bonds": 0}, "structure_from_the_learned_potentials": {"cell_angstrom": [10.5, 10.5, 31.0], "elements": "O O Si O O O O O O O Si O O O Si Si O O Si Si O O Si Si O O Si O Si Si O Si Si Si Si Si O Si Si O Si O Si O O O O O Si O O O O O O Si O O O O O O O Si O O Si O O O O O Hf O O Hf O O O O O Hf Hf Hf O Hf O O O O Hf O O O Hf O O Hf Hf O O O O O O O Hf O O O Hf Hf Hf O O O O O O O O Hf O O O Hf Hf Hf O Hf O Hf O O Hf O O O O Hf Hf Hf O O Zr O O O O O O O O O O O O Nb O O O Zr O O Zr O O O Nb O Zr Zr Nb Zr O O Nb Nb O O O Nb O", "tags": "010111010010110100001001011111000111000000000101000011110111110111111000211212212211112222212211112211211212211121122121221121121222211211221221111111111111111111111111111111111111111", "positions_angstrom": [[8.918, 8.432, 8.356], [3.439, 10.31, 12.37], [9.775, 1.052, 7.122], [8.088, 10.018, 10.168], [9.77, 7.777, 10.758], [5.713, 0.412, 10.992], [4.837, 8.443, 7.953], [8.361, 5.019, 14.324], [6.283, 1.078, 8.569], [0.777, 1.049, 6.534], [5.841, 7.482, 12.763], [5.702, 6.305, 5.525], [0.368, 9.903, 10.161], [4.872, 6.543, 9.901], [7.134, 6.383, 6.397], [0.345, 7.247, 11.887], [3.78, 4.45, 5.27], [2.109, 9.531, 5.41], [1.842, 8.138, 6.251], [5.511, 2.351, 7.924], [2.529, 8.758, 15.188], [2.535, 3.349, 7.224], [4.111, 5.93, 5.921], [7.829, 3.733, 10.313], [6.579, 3.515, 7.701], [0.925, 8.516, 12.733], [0.551, 1.03, 9.893], [3.978, 4.95, 11.634], [9.243, 4.828, 12.974], [9.419, 9.078, 9.818], [4.159, 5.885, 7.545], [8.142, 3.76, 7.423], [2.794, 3.078, 8.793], [8.091, 1.149, 19.732], [2.408, 4.829, 11.201], [0.711, 2.57, 12.528], [8.94, 2.442, 6.822], [2.239, 0.499, 6.108], [9.228, 8.556, 6.765], [8.087, 7.658, 5.995], [5.133, 6.892, 8.388], [8.111, 5.044, 6.398], [3.501, 2.99, 5.959], [4.367, 2.756, 8.992], [4.866, 2.257, 6.449], [0.082, 1.865, 11.196], [2.849, 6.98, 5.602], [6.291, 4.274, 10.29], [3.508, 9.333, 8.283], [3.264, 0.193, 7.389], [6.653, 6.576, 7.94], [2.259, 8.384, 7.82], [7.142, 8.144, 13.42], [1.902, 3.568, 12.076], [1.132, 1.358, 13.508], [4.494, 9.866, 11.218], [0.204, 7.961, 6.308], [2.349, 4.381, 9.638], [7.71, 2.123, 10.502], [6.353, 6.156, 11.979], [5.158, 8.495, 11.708], [7.085, 2.492, 19.881], [8.663, 4.085, 8.934], [6.989, 0.743, 10.039], [3.609, 9.695, 9.851], [9.895, 6.332, 12.881], [5.372, 5.416, 10.947], [1.898, 1.777, 9.341], [8.095, 2.26, 15.226], [9.102, 10.183, 6.513], [2.8, 1.732, 5.177], [9.939, 0.973, 8.742], [10.299, 8.03, 25.396], [1.411, 8.011, 22.105], [0.412, 8.923, 19.944], [6.799, 2.782, 25.399], [1.333, 5.693, 17.303], [1.552, 4.076, 25.771], [3.299, 1.307, 24.009], [3.281, 9.452, 20.262], [10.297, 9.282, 23.813], [3.299, 2.781, 25.397], [5.545, 6.317, 20.407], [10.37, 9.763, 21.639], [4.728, 1.181, 19.54], [0.059, 6.708, 21.301], [8.549, 1.637, 25.823], [3.299, 6.558, 24.011], [6.8, 6.557, 24.011], [8.547, 9.326, 25.771], [8.549, 5.445, 24.298], [8.509, 10.401, 22.29], [10.3, 6.56, 24.007], [1.548, 1.635, 25.821], [3.195, 1.156, 21.235], [9.957, 3.452, 19.681], [2.332, 6.083, 14.797], [5.167, 9.666, 19.339], [3.299, 8.031, 25.398], [5.049, 1.635, 25.822], [1.612, 0.157, 22.199], [1.87, 1.116, 19.497], [10.298, 1.308, 24.01], [3.9, 5.335, 17.207], [4.601, 7.381, 18.797], [5.05, 6.885, 25.823], [8.656, 4.979, 19.32], [6.798, 9.281, 23.814], [10.298, 4.032, 23.816], [7.164, 5.07, 20.806], [1.778, 9.634, 18.69], [6.513, 3.449, 21.768], [6.8, 8.03, 25.398], [8.987, 8.002, 21.684], [4.897, 4.304, 19.614], [5.045, 4.076, 25.772], [8.546, 4.077, 25.773], [10.366, 7.492, 15.402], [6.799, 1.308, 24.011], [3.397, 6.483, 20.735], [8.551, 6.885, 25.823], [5.049, 0.195, 24.298], [2.295, 4.521, 19.569], [5.406, 7.794, 21.897], [3.299, 4.031, 23.813], [3.152, 4.372, 21.48], [7.214, 8.949, 21.691], [1.548, 0.196, 24.296], [5.059, 5.116, 22.184], [5.049, 5.446, 24.299], [5.048, 9.325, 25.771], [8.548, 0.196, 24.298], [6.799, 4.03, 23.815], [1.428, 5.275, 22.18], [3.394, 8.36, 21.943], [1.547, 9.326, 25.769], [1.867, 2.729, 21.663], [9.362, 5.178, 21.798], [3.299, 9.28, 23.814], [10.299, 2.781, 25.399], [4.286, 5.599, 15.176], [1.548, 5.446, 24.299], [1.548, 6.885, 25.823], [4.534, 2.664, 21.681], [10.223, 3.322, 21.768], [4.697, 10.371, 22.102], [1.515, 6.198, 11.37], [3.429, 3.701, 14.868], [3.039, 0.68, 15.23], [4.981, 7.519, 16.229], [0.538, 0.073, 17.521], [8.38, 2.734, 22.138], [8.571, 4.44, 11.559], [3.771, 2.523, 17.455], [8.598, 9.832, 15.409], [6.029, 4.685, 15.568], [7.706, 7.222, 16.366], [5.273, 2.755, 18.623], [7.056, 10.441, 20.173], [8.52, 1.122, 18.141], [3.76, 10.018, 17.817], [1.98, 10.025, 13.613], [6.672, 8.06, 19.812], [9.997, 6.345, 19.443], [0.26, 1.799, 18.429], [1.057, 2.688, 16.739], [10.199, 3.566, 13.3], [4.736, 6.937, 13.782], [1.509, 7.127, 16.024], [2.187, 7.86, 17.793], [7.454, 0.668, 16.288], [4.334, 9.548, 16.016], [7.702, 3.971, 15.83], [8.534, 8.009, 14.795], [5.769, 0.21, 15.37], [6.464, 2.589, 17.225], [6.32, 7.438, 17.614], [2.718, 2.403, 15.934], [6.286, 9.449, 17.597], [9.631, 0.975, 20.355], [6.812, 5.87, 18.506], [2.8, 5.964, 18.519], [8.678, 4.379, 17.338]]}, "structure_after_r2SCAN": {"cell_angstrom": [10.5, 10.5, 31.0], "elements": "O O Si O O O O O O O Si O O O Si Si O O Si Si O O Si Si O O Si O Si Si O Si Si Si Si Si O Si Si O Si O Si O O O O O Si O O O O O O Si O O O O O O O Si O O Si O O O O O Hf O O Hf O O O O O Hf Hf Hf O Hf O O O O Hf O O O Hf O O Hf Hf O O O O O O O Hf O O O Hf Hf Hf O O O O O O O O Hf O O O Hf Hf Hf O Hf O Hf O O Hf O O O O Hf Hf Hf O O Zr O O O O O O O O O O O O Nb O O O Zr O O Zr O O O Nb O Zr Zr Nb Zr O O Nb Nb O O O Nb O", "tags": "010111010010110100001001011111000111000000000101000011110111110111111000211212212211112222212211112211211212211121122121221121121222211211221221111111111111111111111111111111111111111", "positions_angstrom": [[8.918, 8.432, 8.356], [3.406, 10.347, 12.386], [9.775, 1.052, 7.122], [8.087, 10.029, 10.167], [9.746, 7.786, 10.768], [5.703, 0.379, 10.994], [4.837, 8.443, 7.953], [8.333, 5.076, 14.316], [6.283, 1.078, 8.569], [0.777, 1.049, 6.534], [5.687, 7.465, 12.862], [5.702, 6.305, 5.525], [0.37, 9.9, 10.145], [4.889, 6.565, 9.91], [7.134, 6.383, 6.397], [0.368, 7.245, 11.851], [3.78, 4.45, 5.27], [2.109, 9.531, 5.41], [1.842, 8.138, 6.251], [5.511, 2.351, 7.924], [2.336, 8.758, 15.208], [2.535, 3.349, 7.224], [4.111, 5.93, 5.921], [7.813, 3.743, 10.312], [6.579, 3.515, 7.701], [0.937, 8.53, 12.682], [0.557, 1.028, 9.887], [3.954, 4.923, 11.601], [9.232, 4.823, 12.973], [9.413, 9.081, 9.82], [4.159, 5.885, 7.545], [8.142, 3.76, 7.423], [2.794, 3.078, 8.793], [7.64, 1.213, 19.853], [2.385, 4.878, 11.158], [0.665, 2.608, 12.52], [8.94, 2.442, 6.822], [2.239, 0.499, 6.108], [9.228, 8.556, 6.765], [8.087, 7.658, 5.995], [5.133, 6.892, 8.388], [8.111, 5.044, 6.398], [3.501, 2.99, 5.959], [4.367, 2.756, 8.992], [4.866, 2.257, 6.449], [0.084, 1.855, 11.193], [2.849, 6.98, 5.602], [6.29, 4.314, 10.295], [3.508, 9.333, 8.283], [3.264, 0.193, 7.389], [6.653, 6.576, 7.94], [2.259, 8.384, 7.82], [6.924, 8.148, 13.626], [1.781, 3.686, 12.066], [1.15, 1.435, 13.52], [4.459, 9.864, 11.239], [0.204, 7.961, 6.308], [2.329, 4.385, 9.61], [7.677, 2.132, 10.506], [6.267, 6.168, 12.07], [5.082, 8.488, 11.769], [6.617, 2.547, 19.996], [8.663, 4.085, 8.934], [6.973, 0.741, 10.045], [3.598, 9.688, 9.856], [10.03, 6.21, 12.792], [5.357, 5.434, 10.967], [1.906, 1.773, 9.342], [7.725, 2.364, 15.312], [9.102, 10.183, 6.513], [2.8, 1.732, 5.177], [9.939, 0.973, 8.742], [9.79, 8.118, 25.463], [0.924, 8.113, 22.192], [-0.011, 8.897, 20.02], [6.29, 2.87, 25.465], [1.01, 5.761, 17.217], [1.043, 4.163, 25.837], [2.79, 1.395, 24.076], [2.811, 9.515, 20.342], [9.788, 9.369, 23.879], [2.79, 2.869, 25.463], [5.089, 6.381, 20.488], [9.92, 9.801, 21.709], [4.277, 1.225, 19.615], [-0.324, 6.802, 21.212], [8.04, 1.724, 25.889], [2.79, 6.646, 24.077], [6.291, 6.645, 24.077], [8.038, 9.413, 25.837], [8.04, 5.533, 24.364], [8.036, 10.426, 22.364], [9.791, 6.647, 24.073], [1.039, 1.722, 25.887], [2.714, 1.232, 21.284], [9.519, 3.416, 19.698], [2.088, 6.14, 14.793], [4.697, 9.706, 19.42], [2.79, 8.119, 25.464], [4.539, 1.723, 25.889], [1.108, 0.262, 22.264], [1.396, 1.149, 19.532], [9.789, 1.396, 24.077], [3.58, 5.364, 17.234], [4.188, 7.435, 18.855], [4.54, 6.973, 25.889], [8.26, 5.007, 19.428], [6.289, 9.368, 23.881], [9.789, 4.12, 23.883], [6.705, 5.161, 20.938], [1.334, 9.66, 18.742], [6.032, 3.53, 21.849], [6.291, 8.118, 25.464], [8.564, 8.014, 21.723], [4.393, 4.421, 19.689], [4.536, 4.164, 25.838], [8.036, 4.165, 25.839], [10.12, 7.689, 15.193], [6.29, 1.396, 24.077], [2.937, 6.6, 20.806], [8.042, 6.972, 25.889], [4.54, 0.282, 24.364], [1.777, 4.711, 19.611], [4.95, 7.93, 21.908], [2.79, 4.119, 23.879], [2.66, 4.484, 21.529], [6.794, 8.977, 21.748], [1.038, 0.283, 24.362], [4.559, 5.216, 22.257], [4.54, 5.533, 24.365], [4.539, 9.413, 25.837], [8.038, 0.284, 24.364], [6.289, 4.118, 23.881], [0.981, 5.402, 22.259], [2.906, 8.431, 22.024], [1.038, 9.413, 25.835], [1.39, 2.827, 21.669], [9.031, 5.181, 21.56], [2.79, 9.367, 23.88], [9.79, 2.869, 25.465], [4.03, 5.604, 15.233], [1.039, 5.533, 24.365], [1.038, 6.973, 25.889], [4.04, 2.762, 21.707], [9.767, 3.322, 21.802], [4.157, 10.479, 22.195], [1.589, 6.301, 11.26], [3.138, 3.716, 14.954], [2.775, 0.67, 15.352], [4.751, 7.517, 16.297], [0.057, 0.052, 17.594], [7.9, 2.824, 22.225], [8.533, 4.44, 11.568], [3.291, 2.588, 17.548], [8.271, 10.074, 15.628], [5.838, 4.791, 15.563], [7.534, 7.353, 16.655], [4.788, 2.821, 18.726], [6.604, 10.485, 20.258], [8.084, 1.2, 18.267], [3.316, 10.053, 17.909], [1.916, 10.046, 13.594], [6.29, 8.081, 19.841], [9.539, 6.426, 19.364], [-0.186, 1.83, 18.428], [0.658, 2.639, 16.729], [10.089, 3.496, 13.332], [4.531, 6.906, 13.813], [1.205, 7.196, 15.953], [1.791, 7.909, 17.788], [7.0, 0.846, 16.423], [4.057, 9.559, 16.156], [7.53, 4.128, 15.786], [8.231, 8.258, 15.069], [5.421, 0.246, 15.414], [5.98, 2.624, 17.364], [6.015, 7.468, 17.752], [2.347, 2.404, 15.954], [5.817, 9.528, 17.686], [9.178, 1.014, 20.477], [6.399, 5.854, 18.586], [2.44, 6.04, 18.507], [8.334, 4.411, 17.402]]}, "run_times": ["melt and quench of 2 cells with the learned potential PET-MAD, 64 runs (183 atoms): 2,606 to 5,944 s each on 4 vCPUs (AMD EPYC, Intel Xeon).", "r²SCAN relaxation, 127 runs (183 atoms): 111 to 763 s each on 16 vCPUs (AMD EPYC, Intel Xeon).", "HSE06 single point, 4 runs (183 atoms): 611 to 882 s each on 16 vCPUs (AMD EPYC, Intel Xeon)."]}